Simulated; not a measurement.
{"formula": "HgZnF5", "space_group": "C2/c", "property": "electric field gradients and quadrupole couplings", "method": {"name": "r²SCAN", "program": "dft", "known_error": "These runs use's own PAW data, which differ from the ground state's."}, "notes": ["The gradients are for atoms at rest. Vzz is the tensor's principal value of largest size. A coupling is the size of eQVzz/h, for the isotope's tabulated quadrupole moment Q (Stone, IAEA, INDC(NDS)-0833, 2021). A site's number counts its element's sites in the structure's order.", "Spin–orbit coupling is left out, which can move the gradients at and beside Hg. In our tests it moved some heavy elements' by next to nothing, and Bi's in Bi₂Se₃ by over half.", "We haven't compared a gradient at Hg with measurement, so the known error doesn't cover it."], "caution": "Some of these results are doubtful; see the notes after them.", "values": {"sites": {"Hg": {"Vzz_1e21_V_per_m2": 1.8, "asymmetry": 0.47, "Vzz_axis": "towards a neighbouring F", "isotope": "201Hg", "quadrupole_coupling_size_MHz": 16.9, "highest_NQR_line_MHz": 8.73}, "Zn": {"Vzz_1e21_V_per_m2": 4.96, "asymmetry": 0.23, "isotope": "67Zn", "quadrupole_coupling_size_MHz": 14.6, "highest_NQR_line_MHz": 4.34}, "F1": {"Vzz_1e21_V_per_m2": -10.2, "asymmetry": 0.56}, "F2": {"Vzz_1e21_V_per_m2": 11.2, "asymmetry": 0.93}, "F3": {"Vzz_1e21_V_per_m2": 24.6, "asymmetry": 0.01}}}, "structure": {"cell": {"a": 8.839, "b": 6.485, "c": 7.648, "beta": 115.69}, "sites": [["Hg", "4e", 0, 0.4511, 0.25], ["Zn", "4a", 0, 0, 0], ["F", "4e", 0, 0.0857, 0.25], ["F", "8f", 0.0221, 0.296, 0.9686], ["F", "8f", 0.2424, 0.0409, 0.629]], "relaxed_in": "r²SCAN", "starting_structure": "a calculated one from the Alexandria database"}, "ground_state": {"method": "r²SCAN", "program": "dft", "energy_above_hull_meV_per_atom": 37, "magnetic_order": "none"}, "notes_on_the_results": {"notes": ["At Zn, F1, F2 and F3, a coarser mesh of k-points may change the gradient by up to a quarter, or by 0.04 × 10²¹ V/m² where it is small.", "Where the asymmetry is near 1, Vzz's sign and axis say little.", "The remaining notes are on the crystal's structure and ground state.", "By the formula's charges, there are holes on its Hg or its anions, which r²SCAN may spread too far. So the real crystal may have moments or a gap, as most other salts with such holes do in our calculations."]}, "run_times": {"this_property": ["r²SCAN single point with electric field gradients (14 atoms, 1,080 k-points): 2.4 min on 4 vCPUs (Intel Xeon).", "r²SCAN single point with electric field gradients on a coarser k-mesh as a check (14 atoms, 486 k-points): 56 s on 4 vCPUs (Intel Xeon).", "Together these used 13 vCPU-minutes."]}}